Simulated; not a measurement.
{"formula": "BaDyCuTe3", "space_group": "Cmcm", "property": "lattice thermal conductivity", "of": {"temperature_K": 600}, "method": {"name": "the phonons' Boltzmann equation with three-phonon, four-phonon and isotope scattering, and wave-like tunnelling between branches, on forces from r²SCAN+rVV10", "program": "Our DFT code, phono3py 4.13 and FourPhonon 1.3, with our own scripts for the force constants", "known_error": "In our test of r²SCAN near 300 K on 7 crystals with such strongly damped phonons, it was typically a factor of 1.4 from the measured value, and mostly too low."}, "notes": ["The crystal is taken as perfectly ordered, and any mixing of its elements on one kind of site, as in a solid solution, would usually lower the conductivity, and greatly if their masses differ widely.", "The conductivity is a mean over directions, for the perfect lattice as it is at 0 K, whether or not that survives to this temperature.", "The force constants were fitted to the forces in 118 randomly displaced supercells, with Born charges found by perturbation theory in our DFT code with r²SCAN.", "The strongest bonds set the cubic forces' share, which says little of a loosely held atom.", "The carriers' medians are weighted by the heat that each mode carries, and that of the free path needn't be the product of the other two. These medians follow whichever modes still carry the heat, so more scattering can raise them.", "The carriers' speed along a direction is only its part that way, and the figures that name no direction are of the mean.", "Branches are counted from the lowest at each wavevector.", "The phonons' mesh has 750 wavevectors, and a listed mode's share of the heat is that of all its equivalent wavevectors together. The modes nearest Γ also stand for the longer waves that the mesh misses, so their shares, and those of the lowest frequencies, depend on the mesh. The four-phonon rates are sampled at random, so the lifetime and share of a mode that is scattered mostly that way can be far off.", "Tunnelling between branches is in the conductivity, and is left out of the shares of the heat and of the medians.", "The 4f levels of Dy, which scatter phonons and hold heat in a real crystal, are left out.", "An element's sites are numbered in the order in which the structure lists them.", "Wavevectors q are in the reciprocal axes of the conventional cell. After ≡ comes the shortest equivalent one.", "Our tests of these vibrations against measurement had no crystal with a partly filled 4f shell in the core.", "The values leave out spin–orbit coupling.", "The remaining notes are on the crystal's structure and ground state.", "Dy is calculated as trivalent, with its 4f electrons held in the core, so their moment and levels are left out. Its PAW file is pslibrary's, regenerated with an added f projector that was set by agreement with VASP.", "r²SCAN+rVV10 puts Cu's and Ag's filled d levels too high, so such a compound's gap is typically 0.6 to 1.1 eV too narrow, and can close.", "With spin–orbit coupling a gap in r²SCAN+rVV10 is usually too narrow, so it needn't be nearer the real one than the gap without.", "The ground state's values with spin–orbit coupling are our DFT code's without it, plus the changes that VASP finds in r²SCAN, since our DFT code can't add it with our PAW files that hold 4f electrons in the core."], "caution": "Some of these results are doubtful; see the notes after them.", "values": {"conductivity_W_per_m_K": 0.81, "conductivity_by_axis_W_per_m_K": {"a": 1.2, "b": 0.52, "c": 0.69}, "isotopically_pure_conductivity_W_per_m_K": 0.81, "conductivity_in_100_nm_grains_W_per_m_K": 0.71, "conductivity_by_axis_within_one_100_nm_grain_W_per_m_K": {"a": 1.1, "b": 0.43, "c": 0.64}, "frequency_below_which_heat_is_carried_in_100_nm_grains_cm-1": {"50%": 38, "90%": 94}, "percent_of_heat_by_the_lowest_three_branches_in_100_nm_grains": 59, "lattice_thermal_diffusivity_mm2_per_s": 0.6, "isochoric_heat_capacity_MJ_per_m3_K": 1.34, "heat_carriers": {"median_free_path_nm": 9.0, "median_speed_km_per_s": 1.6, "median_lifetime_ps": 5.3, "percent_of_heat_capacity_that_carries_half_the_heat": 1.6}, "heat_carriers_along_the_best_direction": {"median_speed_km_per_s": 1.4, "median_lifetime_ps": 5.3, "percent_of_heat_capacity_that_carries_half_the_heat": 1.1}, "heat_carriers_along_the_worst_direction": {"median_speed_km_per_s": 1.3, "median_lifetime_ps": 12, "percent_of_heat_capacity_that_carries_half_the_heat": 0.19}, "frequency_below_which_heat_is_carried_cm-1": {"50%": 34, "90%": 89}, "percent_of_heat_by_frequency_cm-1": {"0 to 20": 24, "20 to 40": 36, "40 to 60": 19, "60 to 80": 8, "80 to 100": 5, "100 to 120": 4, "over 120": 3}, "percent_of_heat_by_branch": {"1": 20, "2": 25, "3": 20, "4": 4, "5": 5, "6": 2, "7 to 36": 24}, "modes_that_carry_the_most_heat": [{"branch": 3, "at": "q = (1/15, 0, 0)", "equivalent_wavevectors": 2, "frequency_cm-1": 18, "speed_km_per_s": 3.5, "lifetime_ps": 34, "percent_of_heat": 3.6}, {"branch": 2, "at": "q = (1/15, 1/5, 0)", "equivalent_wavevectors": 4, "frequency_cm-1": 12, "speed_km_per_s": 1.7, "lifetime_ps": 72, "percent_of_heat": 3.0}, {"branch": 3, "at": "q = (0, 1/5, 0)", "equivalent_wavevectors": 2, "frequency_cm-1": 13, "speed_km_per_s": 2.9, "lifetime_ps": 42, "percent_of_heat": 2.5}, {"branch": 3, "at": "q = (1/15, 1/5, 0)", "equivalent_wavevectors": 4, "frequency_cm-1": 24, "speed_km_per_s": 3.5, "lifetime_ps": 12, "percent_of_heat": 2.1}, {"branch": 1, "at": "q = (0, 1/5, 1/5)", "equivalent_wavevectors": 4, "frequency_cm-1": 12, "speed_km_per_s": 1.7, "lifetime_ps": 28, "percent_of_heat": 1.3}, {"branch": 2, "at": "q = (1/15, 0, 1/5)", "equivalent_wavevectors": 4, "frequency_cm-1": 17, "speed_km_per_s": 2.0, "lifetime_ps": 20, "percent_of_heat": 1.3}, {"branch": 2, "at": "q = (1/15, 1/5, 1/5)", "equivalent_wavevectors": 8, "frequency_cm-1": 19, "speed_km_per_s": 1.9, "lifetime_ps": 12, "percent_of_heat": 1.2}, {"branch": 3, "at": "q = (1/15, 0, 1/5)", "equivalent_wavevectors": 4, "frequency_cm-1": 26, "speed_km_per_s": 3.1, "lifetime_ps": 7.8, "percent_of_heat": 1.2}], "heat_capacity_weighted_anharmonic_linewidth_percent_of_frequency": 6.3, "that_linewidth_without_four_phonon_scattering_percent": 3.3, "cubic_forces_at_classical_thermal_displacements_percent_of_harmonic": 30, "four_phonon_percent_of_heat_carrying_phonons_scattering": 22, "tunnelling_percent_of_conductivity": 21}, "structure": {"cell": {"a": 4.401, "b": 14.794, "c": 11.325}, "sites": [["Ba", "4c", 0, 0.2507, 0.25], ["Dy", "4a", 0, 0, 0], ["Cu", "4c", 0, 0.5331, 0.25], ["Te", "4c", 0, 0.9305, 0.25], ["Te", "8f", 0, 0.3628, 0.5609]], "relaxed_in": "r²SCAN+rVV10", "starting_structure": "a calculated one from the Materials Project"}, "ground_state": {"method": "r²SCAN+rVV10", "program": "our DFT code", "energy_above_hull_meV_per_atom": 0, "magnetic_order_without_4f_moments": "none"}, "notes_on_the_results": {"notes": ["The conductivity would be 27% higher without four-phonon scattering, and 1% lower in the relaxation-time approximation.", "Our own correction for the longest sound waves, which phono3py's mesh samples poorly, gives 8% of the conductivity.", "The grains' walls are taken to scatter every phonon. The conductivity in grains includes 0.17 W/(m K) of tunnelling, which was calculated again with the walls' scattering added to the modes' widths. The values by axis within one grain include tunnelling.", "Tunnelling isn't calculated again for the mean values without four-phonon scattering and with one isotope of each element, but is held at 0.17 W/(m K).", "By the fitted force constants, the lowest optical mode at Γ is 34 cm⁻¹, with 42% of its kinetic energy on Te (30% on Te2 and 12% on Te1), 33% on Dy and 25% on Ba; and the lowest mode of the waves that double the cell, at the zone-boundary point q = (1, 0, 0) ≡ (0, 1, 0), is 13 cm⁻¹, moving the atoms mostly along c, with 45% of its kinetic energy on Te (28% on Te2 and 17% on Te1), 33% on Dy and 21% on Ba. Under 40 cm⁻¹ the fit can be off by tens of cm⁻¹, and can hide a weak instability. A mode can be low because its atoms are heavy, so these shares needn't show which atom is held most loosely.", "At 600 K its phonons are strongly damped. Heat then also shifts their frequencies, which is left out, and can change the value by a third or more.", "A separate calculation of its harmonic spectrum, by frozen waves, found no imaginary mode at its own wavevectors.", "The remaining notes are on the crystal's structure and ground state.", "The ground state's band edges weren't searched for again with spin–orbit coupling, so its gap with that may be too wide."]}, "run_times": {"this_property": ["Drawing of randomly displaced supercells: 2 s on 4 vCPUs (AMD EPYC).", "Our DFT code, r²SCAN+rVV10 single point, 122 runs: from 14 s (36 atoms, 2×2×2 k-mesh) to 72 s (60 atoms, 2×2×2 k-mesh) on 16 vCPUs (AMD EPYC), summing to 62 min.", "Our DFT code, r²SCAN DFPT permittivity and Born charges with their ground state (12 atoms, 80 k-points, 320-point k-mesh for the field's response in a reduced basis): 5.9 min on 16 vCPUs (AMD EPYC).", "phono3py and FourPhonon, phonon Boltzmann transport with three-phonon scattering and randomly sampled four-phonon processes, after a fit of force constants to given forces (12 atoms, 750 three-phonon q-points): 4.8 min on 16 vCPUs (AMD EPYC).", "Together these used 19 vCPU-hours."]}}